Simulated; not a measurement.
{"material": "amorphous SiO₂/largely crystalline HfO₂ with an oxide layer of 75% Mg and 25% Ge", "family": "dipole layers between amorphous silica and largely crystalline hafnia", "design": {"dopant": "Ge", "codopant": "Mg", "share": 75}, "added_cations_1e14_per_cm2": {"Ge": 1.81, "Mg": 5.44}, "method": "Learned potentials made this structure. NEP89 quenched the two films, and PET-MAD relaxed them, and then, with every mass set to 25 u, melted the middle of the stack at 5000 K, held it at 3200 K for 4.5 ps, cooled it to 1400 K in 9 ps and then to 100 K, and relaxed it. r²SCAN at 500 eV (PAW, Γ point, dipole correction) then relaxed it for up to 12 steps, towards 0.12 eV/Å. Atoms tagged 0 stayed where the potentials put them, and those tagged 2 moved as one body. The undoped stacks' and crystalline oxides' values were calculated beforehand in the DFT code, with the same PAW files. A threshold shift is the vacuum step of a blank, which is the same stack with a layer of HfO₂, less this stack's.", "check_against_measurements": "This method missed its check: for six elements, differences between mean shifts were 0.32 V off, where 0.25 was allowed and predicting no change gives 0.44. That supports a large change's direction, and not its size. The other quantities are unchecked. No measured shift was compared for Ge.", "limits": "There is no silicon channel, gate metal or fixed charge, and the layer was put at the interface by hand. The potentials have no explicit long-range electrostatics. PET-MAD's energies favour large dipoles more than r²SCAN's do, so it probably exaggerates differences between layers. The slab's free faces can set its gap. The melt's height is fixed by an assumed volume for each oxide, which the added thickness mostly repeats.", "note": "This is one small glass. Its step scatters from glass to glass by 0.6 to 1.2 V, depending on the layer, so only the mean of many is a prediction. A state's shares are as the DFT code divides it among the atoms, and another division would give other shares.", "zero_of_the_shifts": "The blank only adds HfO₂ to HfO₂, which should shift nothing, yet its vacuum step lies 0.26 ± 0.05 V from that of the stack with no layer, for an unknown cause. So the zero of these shifts is unsure by about that much, and those from the blank were mostly more negative than the measured ones.", "threshold_shift_of_all_cells_V": {"mean": -0.305, "standard_error": 0.086, "cells": 127, "mean_from_the_stack_with_no_layer": -0.042}, "r2SCAN": {"vacuum_step_hafnia_less_silica_eV": 0.364, "slab_gap_eV": 3.08, "highest_filled_state_shares": {"O": 0.95, "Si": 0.0, "Hf": 0.04, "Ge": 0.0, "Mg": 0.01}, "lowest_empty_state_shares": {"O": 0.56, "Si": 0.42, "Hf": 0.0, "Ge": 0.0, "Mg": 0.02}, "threshold_shift_V": -2.186, "largest_force_left_eV_per_angstrom": 0.097, "dopants": {"Ge": {"effective_coordination_number": 4.46, "oxygen_bond_angstrom": 1.801, "share_of_its_oxygens_on_Si": 0.22, "share_of_its_oxygens_on_Hf": 0.56}, "Mg": {"effective_coordination_number": 4.45, "oxygen_bond_angstrom": 2.017, "share_of_its_oxygens_on_Si": 0.43, "share_of_its_oxygens_on_Hf": 0.61}}, "Si_O_Si_bridges": 41, "oxygens_on_one_Si": 13, "O_O_bonds": 0}, "structure_from_the_learned_potentials": {"cell_angstrom": [10.5, 10.5, 28.0], "elements": "O O Si O O O O O O Si Si Si Si O O Si O Si O O O Si Si O O Si O O Si O O O O Si O Si Si O O Si O O O O O O O O Si O O O Si O O O O Si Si Si Si O Si Si O O O O O Si O O Hf O O Hf O Hf Hf O O O Hf Hf O O Hf O Hf O Hf O O O Hf O Hf O O O O O Hf O O O O O O O O O O O O O O O O Hf O O Hf Hf O O O Hf O O Hf Hf O O O Hf O O Hf Hf O Hf Hf Hf O Ge O O Mg Mg O Mg Ge O O O O Mg O Mg Mg O", "tags": "110010010100100011101110111010101001111001101001011001010110000100111010212121212121211122222212111112212222111211112111111211222211222212212122111111111111111111", "positions_angstrom": [[0.672, 1.786, 15.948], [9.726, 1.778, 12.067], [0.344, 5.976, 6.107], [9.718, 9.804, 5.296], [5.205, 1.839, 10.095], [4.152, 6.838, 7.794], [7.251, 0.693, 5.18], [8.413, 5.574, 11.404], [0.529, 8.757, 7.414], [6.281, 0.849, 10.785], [0.458, 9.596, 8.786], [3.5, 6.407, 6.367], [4.244, 5.193, 11.188], [6.832, 5.11, 6.657], [0.654, 3.058, 7.839], [5.507, 4.121, 6.526], [7.108, 0.099, 9.582], [5.53, 7.189, 14.039], [7.801, 5.729, 8.961], [6.113, 8.684, 7.8], [2.977, 2.051, 8.654], [4.307, 2.873, 9.213], [7.25, 6.123, 10.422], [4.323, 5.068, 5.91], [7.031, 7.754, 10.524], [2.272, 0.474, 13.044], [5.432, 7.727, 12.506], [5.189, 3.599, 8.034], [1.368, 2.069, 8.869], [5.562, 2.706, 5.654], [5.785, 5.5, 10.695], [8.28, 10.356, 7.383], [7.162, 1.664, 11.857], [6.818, 10.139, 8.066], [4.544, 0.043, 5.264], [0.554, 2.681, 11.89], [3.798, 1.288, 15.446], [5.721, 10.043, 11.561], [0.64, 8.828, 10.09], [5.759, 1.071, 5.817], [3.595, 9.379, 7.414], [4.537, 8.46, 9.867], [4.255, 4.623, 12.712], [9.48, 6.137, 7.037], [2.58, 10.142, 11.746], [8.721, 3.647, 7.387], [3.735, 7.748, 5.405], [9.81, 8.78, 14.917], [0.486, 8.895, 5.78], [1.001, 2.544, 10.348], [6.394, 5.822, 14.271], [1.92, 6.02, 6.585], [4.563, 8.34, 8.218], [0.134, 4.241, 12.291], [1.916, 9.595, 5.336], [3.724, 4.035, 10.162], [0.292, 7.362, 5.211], [5.683, 8.493, 11.105], [8.356, 2.0, 12.913], [8.717, 0.44, 5.912], [3.476, 9.358, 5.786], [0.119, 4.393, 5.628], [10.071, 3.192, 6.623], [9.154, 4.926, 12.688], [9.642, 1.796, 5.91], [0.574, 0.648, 8.41], [4.054, 6.799, 14.456], [9.936, 5.76, 19.216], [6.503, 3.432, 15.285], [8.234, 5.179, 7.524], [1.03, 10.312, 13.92], [5.866, 0.78, 7.413], [6.483, 5.878, 21.293], [8.392, 1.168, 14.282], [4.734, 6.992, 21.002], [8.085, 4.722, 15.537], [6.482, 4.505, 22.765], [4.67, 1.115, 18.209], [1.235, 3.214, 22.393], [5.39, 2.945, 18.409], [2.985, 4.506, 22.764], [8.335, 1.543, 17.318], [8.234, 8.465, 22.389], [0.924, 8.275, 17.648], [1.236, 9.72, 20.807], [5.27, 1.116, 16.098], [4.862, 4.785, 18.467], [3.529, 0.435, 14.1], [2.983, 5.878, 21.291], [2.983, 9.755, 22.765], [9.984, 0.632, 21.289], [9.984, 4.508, 22.766], [2.984, 2.064, 22.82], [6.484, 7.314, 22.818], [1.19, 4.828, 18.689], [1.235, 4.469, 20.81], [1.349, 3.636, 15.609], [2.073, 3.479, 17.472], [1.283, 6.247, 17.302], [9.057, 5.97, 13.905], [4.916, 9.646, 17.744], [8.232, 4.47, 20.81], [8.234, 3.214, 22.393], [3.474, 2.813, 15.01], [9.984, 2.066, 22.817], [2.983, 7.314, 22.816], [4.734, 1.743, 21.003], [9.984, 7.317, 22.817], [0.4, 10.142, 17.181], [6.92, 8.267, 18.528], [8.037, 6.602, 16.421], [8.232, 9.719, 20.805], [4.375, 4.972, 16.57], [9.82, 0.751, 19.221], [6.293, 8.298, 14.983], [9.483, 8.234, 18.357], [8.233, 6.994, 21.002], [1.401, 7.613, 12.99], [6.61, 0.616, 19.182], [8.304, 10.042, 18.467], [3.123, 5.624, 19.188], [6.398, 5.847, 19.204], [8.218, 6.525, 18.396], [6.483, 0.629, 21.293], [2.556, 8.409, 18.77], [2.99, 0.947, 16.811], [9.983, 9.758, 22.759], [1.235, 8.465, 22.389], [4.733, 9.716, 20.808], [1.235, 1.746, 21.002], [8.542, 2.785, 18.774], [1.164, 1.376, 17.895], [4.735, 4.467, 20.808], [6.485, 2.064, 22.819], [6.484, 9.756, 22.764], [4.734, 8.462, 22.392], [9.956, 4.153, 15.634], [8.234, 1.745, 21.002], [2.983, 0.629, 21.294], [4.772, 4.396, 14.711], [1.233, 6.994, 21.001], [4.422, 8.188, 19.028], [9.983, 5.88, 21.294], [4.735, 3.213, 22.391], [7.488, 9.802, 16.585], [6.157, 8.62, 16.831], [8.292, 3.626, 13.241], [4.873, 7.3, 17.28], [3.013, 6.513, 16.12], [2.181, 8.292, 11.278], [2.904, 0.978, 19.193], [8.33, 7.637, 14.795], [0.944, 8.568, 14.345], [3.183, 6.424, 11.253], [1.884, 8.211, 15.786], [2.304, 5.107, 14.742], [1.735, 2.057, 12.821], [10.029, 0.322, 15.302], [8.035, 4.391, 17.675], [2.643, 6.098, 13.157], [7.122, 1.44, 15.771], [10.464, 3.101, 18.651]]}, "structure_after_r2SCAN": {"cell_angstrom": [10.5, 10.5, 28.0], "elements": "O O Si O O O O O O Si Si Si Si O O Si O Si O O O Si Si O O Si O O Si O O O O Si O Si Si O O Si O O O O O O O O Si O O O Si O O O O Si Si Si Si O Si Si O O O O O Si O O Hf O O Hf O Hf Hf O O O Hf Hf O O Hf O Hf O Hf O O O Hf O Hf O O O O O Hf O O O O O O O O O O O O O O O O Hf O O Hf Hf O O O Hf O O Hf Hf O O O Hf O O Hf Hf O Hf Hf Hf O Ge O O Mg Mg O Mg Ge O O O O Mg O Mg Mg O", "tags": "110010010100100011101110111010101001111001101001011001010110000100111010212121212121211122222212111112212222111211112111111211222211222212212122111111111111111111", "positions_angstrom": [[0.333, 1.664, 15.806], [9.53, 1.739, 11.98], [0.344, 5.976, 6.107], [9.718, 9.804, 5.296], [5.095, 1.78, 10.032], [4.152, 6.838, 7.794], [7.251, 0.693, 5.18], [8.272, 5.479, 11.355], [0.529, 8.757, 7.414], [6.165, 0.812, 10.752], [0.458, 9.596, 8.786], [3.5, 6.407, 6.367], [4.093, 5.169, 11.1], [6.832, 5.11, 6.657], [0.654, 3.058, 7.839], [5.507, 4.121, 6.526], [7.063, 0.09, 9.586], [5.208, 7.081, 13.963], [7.744, 5.746, 8.936], [6.113, 8.684, 7.8], [2.937, 2.021, 8.591], [4.25, 2.852, 9.159], [7.128, 6.082, 10.396], [4.323, 5.068, 5.91], [6.925, 7.712, 10.547], [2.038, 0.372, 12.958], [5.188, 7.663, 12.44], [5.189, 3.599, 8.034], [1.343, 2.064, 8.873], [5.562, 2.706, 5.654], [5.651, 5.467, 10.628], [8.28, 10.356, 7.383], [6.972, 1.698, 11.806], [6.818, 10.139, 8.066], [4.544, 0.043, 5.264], [0.374, 2.626, 11.854], [3.492, 1.18, 15.359], [5.642, 10.005, 11.545], [0.51, 8.774, 10.066], [5.759, 1.071, 5.817], [3.595, 9.379, 7.414], [4.471, 8.463, 9.84], [4.022, 4.544, 12.594], [9.48, 6.137, 7.037], [2.399, 10.11, 11.628], [8.721, 3.647, 7.387], [3.735, 7.748, 5.405], [9.466, 8.713, 14.689], [0.486, 8.895, 5.78], [0.917, 2.53, 10.335], [6.102, 5.737, 14.182], [1.92, 6.02, 6.585], [4.563, 8.34, 8.218], [-0.038, 4.18, 12.273], [1.916, 9.595, 5.336], [3.607, 4.017, 10.051], [0.292, 7.362, 5.211], [5.567, 8.455, 11.1], [8.175, 1.958, 12.86], [8.717, 0.44, 5.912], [3.476, 9.358, 5.786], [0.119, 4.393, 5.628], [10.071, 3.192, 6.623], [8.98, 4.874, 12.674], [9.642, 1.796, 5.91], [0.574, 0.648, 8.41], [3.723, 6.683, 14.321], [9.525, 5.624, 19.086], [6.219, 3.305, 15.138], [8.234, 5.179, 7.524], [0.776, 10.187, 13.766], [5.866, 0.78, 7.413], [6.056, 5.728, 21.156], [8.146, 1.081, 14.188], [4.307, 6.841, 20.865], [7.797, 4.614, 15.464], [6.054, 4.355, 22.628], [4.293, 0.989, 18.118], [0.808, 3.064, 22.256], [5.026, 2.82, 18.299], [2.558, 4.355, 22.627], [7.95, 1.428, 17.212], [7.807, 8.314, 22.252], [0.533, 8.14, 17.529], [0.81, 9.57, 20.669], [4.947, 1.019, 16.035], [4.442, 4.638, 18.344], [3.28, 0.303, 14.018], [2.556, 5.728, 21.154], [2.556, 9.605, 22.628], [9.557, 0.481, 21.152], [9.557, 4.358, 22.629], [2.557, 1.914, 22.683], [6.057, 7.164, 22.681], [0.776, 4.701, 18.555], [0.808, 4.319, 20.672], [1.052, 3.494, 15.48], [1.719, 3.364, 17.356], [0.883, 6.127, 17.179], [8.814, 5.926, 13.863], [4.51, 9.522, 17.623], [7.805, 4.319, 20.673], [7.807, 3.064, 22.256], [3.195, 2.701, 14.887], [9.557, 1.916, 22.68], [2.556, 7.164, 22.678], [4.307, 1.593, 20.866], [9.557, 7.167, 22.68], [0.021, 10.012, 17.043], [6.522, 8.141, 18.408], [7.707, 6.498, 16.324], [7.805, 9.569, 20.668], [4.023, 4.843, 16.429], [9.422, 0.625, 19.091], [5.921, 8.203, 14.91], [9.094, 8.113, 18.25], [7.806, 6.844, 20.864], [1.136, 7.504, 12.845], [6.208, 0.479, 19.054], [7.918, 9.916, 18.35], [2.713, 5.504, 19.049], [5.957, 5.728, 19.06], [7.816, 6.406, 18.297], [6.056, 0.478, 21.155], [2.163, 8.269, 18.648], [2.63, 0.851, 16.683], [9.556, 9.607, 22.622], [0.808, 8.314, 22.252], [4.306, 9.566, 20.671], [0.808, 1.596, 20.865], [8.147, 2.66, 18.664], [0.781, 1.254, 17.773], [4.308, 4.317, 20.67], [6.058, 1.914, 22.682], [6.057, 9.605, 22.627], [4.307, 8.312, 22.254], [9.658, 4.042, 15.549], [7.806, 1.595, 20.864], [2.556, 0.478, 21.156], [4.506, 4.262, 14.61], [0.806, 6.844, 20.863], [4.023, 8.017, 18.9], [9.556, 5.73, 21.156], [4.308, 3.063, 22.254], [7.12, 9.675, 16.467], [5.762, 8.516, 16.736], [8.118, 3.571, 13.208], [4.469, 7.182, 17.134], [2.638, 6.388, 15.973], [2.033, 8.233, 11.244], [2.489, 0.858, 19.057], [7.986, 7.567, 14.739], [0.615, 8.448, 14.188], [3.02, 6.387, 11.135], [1.489, 8.07, 15.656], [1.935, 4.997, 14.593], [1.512, 1.968, 12.802], [9.731, 0.189, 15.179], [7.662, 4.276, 17.556], [2.342, 5.956, 13.015], [6.798, 1.302, 15.649], [10.07, 2.968, 18.506]]}, "run_times": ["melt and quench of 2 cells with the learned potential PET-MAD, 64 runs (162 atoms): 1,965 to 5,062 s each on 4 vCPUs (AMD EPYC, Intel Xeon).", "r²SCAN relaxation, 128 runs (162 atoms): 95 to 1,274 s each on 16 vCPUs (AMD EPYC, Intel Xeon).", "HSE06 single point, 3 runs (162 atoms): 422 to 584 s each on 16 vCPUs (AMD EPYC)."]}